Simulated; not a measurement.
{"formula": "KNaMnSi4O10", "space_group": "P-1", "property": "effective masses", "method": {"name": "r²SCAN+U without spin–orbit coupling or phonons, as the bare bands' conductivity masses, averaged over each edge's carriers at 300 K", "program": "The DFT code and BoltzTraP2 26.3.1"}, "notes": ["A carrier's mass is the harmonic mean over directions.", "The distance to the next band is the least at one k-point, among the states within 0.1 eV of the edge.", "The moments are held in their order, which a real crystal may have lost at 300 K. Another order, even of nearly the same energy, can halve or double a heavy mass.", "Values are capped at 50 mₑ. A heavier mass is only rough, and the interpolation's noise can make it far too light.", "These masses can depend strongly on the U, and with the same U two codes differed by a quarter in one of our tests. Real carriers in such a crystal may hop as small polarons, which are left out.", "Coordinates of k are in the reciprocal axes of the conventional cell.", "The remaining notes are on the crystal's structure and ground state.", "In our tests on oxides of divalent Mn or Ni, the gap in r²SCAN with a U was mostly too narrow, by up to 1.8 eV.", "r²SCAN+U can choose the wrong magnetic order, or give one to a crystal that really has none."], "caution": "Some of these results are doubtful; see the notes after them.", "structure": {"cell": {"a": 7, "b": 8.171, "c": 9.989, "alpha": 105.76, "beta": 99.28, "gamma": 114.69}, "sites": [["K", "2i", 0.1652, 0.2982, 0.491], ["Na", "2i", 0.1604, 0.6257, 0.9105], ["Mn", "2i", 0.3399, 0.3936, 0.0912], ["Si", "2i", 0.0633, 0.8619, 0.2323], ["Si", "2i", 0.2929, 0.677, 0.3695], ["Si", "2i", 0.3686, 0.1347, 0.7684], ["Si", "2i", 0.4622, 0.796, 0.7127], ["O", "2i", 0.0341, 0.2859, 0.9327], ["O", "2i", 0.109, 0.0753, 0.7065], ["O", "2i", 0.1258, 0.7661, 0.3452], ["O", "2i", 0.1939, 0.4619, 0.2561], ["O", "2i", 0.2775, 0.0712, 0.2678], ["O", "2i", 0.328, 0.6838, 0.5367], ["O", "2i", 0.3688, 0.941, 0.784], ["O", "2i", 0.4205, 0.6352, 0.7806], ["O", "2i", 0.4653, 0.1725, 0.6346], ["O", "2i", 0.4996, 0.3216, 0.9167]], "relaxed_in": "r²SCAN+U (U = 1.7 eV on Mn)", "starting_structure": "a measured one from the Crystallography Open Database"}, "values": {"electron_mass_mₑ": 0.53, "electron_masses_by_direction_mₑ": {"at 10° from a": 0.51, "at 19° from [11−1]": 0.53, "at 19° from [111]": 0.56}, "electron_density_of_states_mass_mₑ": 0.53, "effective_density_of_conduction_states_at_300_K_per_cm3": 9.6e+18, "conduction_bottom_at": "Γ", "distance_to_the_next_conduction_band_of_its_spin_eV": 1.54, "hole_mass_mₑ": 18, "hole_masses_by_direction_mₑ": {"along a": 6.6, "at 26° from [110]": "over 50", "at 6° from the normal to the ab plane": "over 50"}, "hole_density_of_states_mass_mₑ": 13, "effective_density_of_valence_states_at_300_K_per_cm3": 1.2e+21, "valence_top_at": "zone-boundary point k = (0, 0.5, 0)", "distance_to_the_next_valence_band_of_its_spin_eV": 0.83}, "ground_state": {"method": "r²SCAN+U", "program": "dft", "energy_above_hull_meV_per_atom": 0, "magnetic_order": "antiferromagnetic"}, "notes_on_the_results": {"notes": ["The valence band comes within 0.02 eV of its top at Γ too.", "Holes, whose edge lies at the zone-boundary point k = (0, 0.5, 0): 6.56 mₑ along a, 180 at 26° from [110] and 190 at 6° from the normal to the ab plane, with a harmonic mean of 18.4. Their band comes within 0.02 eV of that edge at Γ, where the gap counts as direct. Their density-of-states mass, with all bands and valleys, is 13.4 mₑ. At the edge's own wavevector, the next band of its spin lies 0.98 eV lower. Among the states within 0.1 eV of the edge, that vertical distance falls to about 0.83 eV."], "on_the_method": {"known_error": "We have no test on magnets or on bands as narrow as its holes', whose masses depend strongly on the functional and the U, and whose real carriers often hop as small polarons."}}, "run_times": {"this_property": ["r²SCAN+U single point with band energies, 6 runs (34 atoms, 100 k-points, spin-polarised): from 79 s (bands at 1 k-point) to 4.0 min (bands at 320 k-points) on 16 vCPUs (AMD EPYC), summing to 17 min.", "BoltzTraP2, band interpolation and Boltzmann transport (34 atoms, 4 bands, 484 irreducible k-points): 6 s on 4 vCPUs (AMD EPYC).", "Together these used 4.6 vCPU-hours."]}}